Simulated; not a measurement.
{"formula": "SrMgP2O7", "space_group": "P2_1/c", "property": "electronic permittivity and Born charges", "method": {"name": "HSE06 perturbation theory, with the ions held, on the structure from r²SCAN", "program": "dft", "known_error": "In our tests of HSE06 on 19 crystals without moments, the electronic permittivity was typically 2% from the measured one, and at worst 35% too low."}, "notes": ["The indices and the reflectance, at normal incidence, hold well below the gap and above the vibrations, and the polarisability is by Clausius and Mossotti's relation. A single permittivity is a mean over directions, and the single index and the reflectance follow from the mean electronic permittivity. The principal indices are listed lowest first, and the birefringence is their spread.", "Tensors have x along a and y in the plane of a and b, and a Born tensor is that of the atom at its site's listed position, with a row for each direction of the field. An element's sites are numbered in the structure's order.", "The structure's stability wasn't tested in HSE06.", "The remaining notes are on the crystal's structure and ground state.", "The gap in r²SCAN is typically 20 to 30% too narrow, by our tests."], "structure": {"cell": {"a": 5.312, "b": 8.291, "c": 13.748, "beta": 112.15}, "sites": [["Sr", "4e", 0.0077, 0.1609, 0.2213], ["Mg", "4e", 0.2854, 0.6493, 0.6089], ["P", "4e", 0.3355, 0.2, 0.02], ["P", "4e", 0.4218, 0.0352, 0.6672], ["O", "4e", 0.1081, 0.1892, 0.9123], ["O", "4e", 0.203, 0.0635, 0.7109], ["O", "4e", 0.2748, 0.0966, 0.1007], ["O", "4e", 0.312, 0.6165, 0.7642], ["O", "4e", 0.3239, 0.1143, 0.5526], ["O", "4e", 0.3797, 0.668, 0.4773], ["O", "4e", 0.4734, 0.6409, 0.1534]], "relaxed_in": "r²SCAN", "starting_structure": "a measured one from the Crystallography Open Database"}, "values": {"electronic_permittivity": 2.51, "refractive_index": 1.59, "principal_refractive_indices": [1.579, 1.588, 1.588], "birefringence": 0.009, "reflectance_below_the_gap": 0.051, "electronic_polarisability_Å3_per_formula_unit": 11.2, "electronic_permittivity_tensor": [[2.52, 0, 0], [0, 2.52, 0], [0, 0, 2.5]], "born_charges_e": [{"site": "Sr", "mean": 2.54, "tensor": [[2.74, 0.05, 0.05], [-0.07, 2.51, -0.09], [-0.02, 0.03, 2.38]]}, {"site": "Mg", "mean": 2.16, "tensor": [[2.07, 0, -0.14], [0.14, 2.25, 0.05], [0.04, 0.08, 2.17]]}, {"site": "P1", "mean": 3.43, "tensor": [[3.33, -0.02, -0.01], [-0.02, 3.47, -0.07], [-0.08, 0.52, 3.49]]}, {"site": "P2", "mean": 3.41, "tensor": [[3.28, -0.06, -0.08], [-0.06, 3.57, -0.49], [-0.07, -0.07, 3.38]]}, {"site": "O1", "mean": -1.65, "tensor": [[-1.6, -0.06, -0.4], [-0.1, -1.17, 0.02], [-0.52, -0.01, -2.18]]}, {"site": "O2", "mean": -1.66, "tensor": [[-2.16, 0.13, 0.39], [0.03, -1.56, 0.08], [0.41, -0.03, -1.27]]}, {"site": "O3", "mean": -1.65, "tensor": [[-1.5, -0.24, 0.43], [-0.28, -1.74, 0.42], [0.4, 0.26, -1.69]]}, {"site": "O4", "mean": -1.67, "tensor": [[-1.77, 0.32, -0.36], [0.27, -1.58, 0.11], [-0.39, 0.2, -1.64]]}, {"site": "O5", "mean": -1.69, "tensor": [[-0.9, -0.16, 0.12], [-0.18, -2.2, 0.96], [0.14, 1.02, -1.98]]}, {"site": "O6", "mean": -1.6, "tensor": [[-2.17, -0.2, 0.05], [-0.25, -1.2, -0.04], [0.15, 0.1, -1.43]]}, {"site": "O7", "mean": -1.63, "tensor": [[-1.32, -0.19, -0.05], [-0.18, -2.36, 0.16], [-0.07, 0.21, -1.22]]}]}, "ground_state": {"method": "r²SCAN", "program": "dft", "energy_above_hull_meV_per_atom": 0, "magnetic_order": "none"}, "run_times": {"this_property": ["HSE06 single point (44 atoms, 6 k-points): 28 s on 16 vCPUs (AMD EPYC).", "HSE06 DFPT permittivity and Born charges with their ground state (44 atoms, 6 k-points): 13 min on 16 vCPUs (AMD EPYC).", "Together these used 3.5 vCPU-hours."]}}